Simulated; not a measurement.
{"formula": "BaLa2Ti3O10", "space_group": "Cmcm", "property": "elastic stiffness", "method": {"name": "r²SCAN, from the stresses under strains of about 1% with the atoms relaxed, at 0 K", "program": "dft", "known_error": "In our tests of r²SCAN on semiconductors and insulators without moments, the bulk modulus was typically 6% from the measured one (167 crystals), and the shear modulus 4%, mostly too high (57)."}, "notes": ["The constants are the independent ones, in Voigt's notation, with x along a and y in the plane of a and b.", "The first three moduli are a polycrystal's, as Hill's means of Reuss's and Voigt's bounds, and they give the sound speeds and the Debye temperature. The hydrostatic bulk modulus is a single crystal's, in the limit of zero pressure. The minimum conductivity is Cahill's estimate of what vibrations alone would carry in the same solid fully disordered, at high temperature, and isn't the crystal's.", "An elastically stable crystal can still have unstable vibrations.", "The remaining notes are on the crystal's structure and ground state.", "The gap in r²SCAN is typically 20 to 30% too narrow, by our tests."], "structure": {"cell": {"a": 3.914, "b": 28.37, "c": 7.679}, "sites": [["Ba", "4c", 0, 0.2589, 0.25], ["La", "4c", 0, 0.4266, 0.25], ["La", "4c", 0, 0.579, 0.25], ["Ti", "4a", 0, 0, 0], ["Ti", "8f", 0, 0.1473, 0.5039], ["O", "4b", 0, 0.5, 0], ["O", "4c", 0, 0.1456, 0.25], ["O", "4c", 0, 0.875, 0.25], ["O", "4c", 0, 0.9865, 0.25], ["O", "8f", 0, 0.0669, 0.0424], ["O", "8f", 0, 0.2081, 0.5433], ["O", "8f", 0, 0.367, 0.0064]], "relaxed_in": "r²SCAN", "starting_structure": "a calculated one from the Materials Project"}, "values": {"bulk_modulus_GPa": 139, "shear_modulus_GPa": 69.7, "young_modulus_GPa": 179, "poisson_ratio": 0.28, "elastically_stable": true, "elastic_constants_GPa": {"C11": 277, "C12": 102, "C13": 93.7, "C22": 149, "C23": 96.7, "C33": 300, "C44": 78.7, "C55": 96.8, "C66": 50.5}, "density_g_per_cm3": 5.6, "hydrostatic_bulk_modulus_GPa": 132, "bulk_modulus_bounds_GPa": [132, 146], "shear_modulus_bounds_GPa": [65.2, 74.1], "universal_anisotropy_index": 0.79, "bulk_over_shear_modulus": 1.99, "young_moduli_along_x_y_z_GPa": [204, 97.3, 234], "linear_compressibilities_along_x_y_z_per_TPa": [1.36, 4.92, 1.32], "longitudinal_sound_speed_km_per_s": 6.43, "transverse_sound_speed_km_per_s": 3.53, "mean_sound_speed_km_per_s": 3.93, "debye_temperature_K": 494, "minimum_lattice_thermal_conductivity_W_per_m_K": 1.3}, "ground_state": {"method": "r²SCAN", "program": "dft", "energy_above_hull_meV_per_atom": 0, "magnetic_order": "none"}, "run_times": {"this_property": ["r²SCAN relaxation in a fixed cell for the elastic constants, 7 runs (32 atoms, 60 k-points): from 16 s (1 step) to 70 s (7 steps) on 16 vCPUs, summing to 5.2 min."]}}